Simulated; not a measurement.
{"formula": "Mg2ZrSn", "space_group": "P4/mmm", "property": "electric field gradients and quadrupole couplings", "method": {"name": "r²SCAN", "program": "dft", "known_error": "In our tests on 74 crystals, none a known magnet or with a U, 83 quadrupole couplings lay typically 10% from the measured ones, but small ones can be far off, and in four salts with nearly degenerate d orbitals Fe's Mössbauer splittings were mostly 1.6 to 3 times too large."}, "notes": ["The gradients are for atoms at rest. Vzz is the tensor's principal value of largest size. A coupling is the size of eQVzz/h, for the isotope's tabulated quadrupole moment Q (Stone, IAEA, INDC(NDS)-0833, 2021).", "Spin–orbit coupling is left out, which can move the gradients at and beside Sn. In our tests it moved some heavy elements' by next to nothing, and Bi's in Bi₂Se₃ by over half.", "The gradients are those of the magnetic state, whose order, uneven filling of the orbitals or slight distortion can give a site a gradient or an asymmetry that the structure's symmetry forbids. Where it makes a site's atoms differ, the largest is given. An NQR line leaves out the hyperfine field of that order, which would split it."], "caution": "Some of these results are doubtful; see the notes after them.", "structure": {"cell": {"a": 4.339, "c": 4.51}, "sites": [["Mg", "2e", 0, 0.5, 0.5], ["Zr", "1a", 0, 0, 0], ["Sn", "1c", 0.5, 0.5, 0]], "relaxed_in": "r²SCAN", "starting_structure": "a calculated one from the Alexandria database"}, "values": {"sites": {"Mg": {"Vzz_1e21_V_per_m2": -1.67, "asymmetry": 0.93, "Vzz_axis": "at right angles to c", "isotope": "25Mg", "quadrupole_coupling_size_MHz": 8.03, "highest_NQR_line_MHz": 2.15}, "Zr": {"Vzz_1e21_V_per_m2": -2.4, "asymmetry": 0.07, "isotope": "91Zr", "quadrupole_coupling_size_MHz": 10.2, "highest_NQR_line_MHz": 3.06}, "Sn": {"Vzz_1e21_V_per_m2": 14.5, "asymmetry": 0.01}}}, "ground_state": {"method": "r²SCAN", "program": "dft", "energy_above_hull_meV_per_atom": 18, "magnetic_order": "antiferromagnetic", "kind_of_order_is_decided_in_this_method": false}, "notes_on_the_results": {"notes": ["At Zr and Sn, a coarser mesh of k-points may change the gradient by up to a quarter, or by 0.04 × 10²¹ V/m² where it is small.", "Where the asymmetry is near 1, Vzz's sign and axis say little.", "The remaining notes are on the crystal's structure and ground state.", "The magnetic order is undecided, since the lowest states are too close to rank with confidence. Only some starts reach its moments, and DFT often gives such a metal moments that the real one lacks, so this one's may not be real."]}, "run_times": {"this_property": ["r²SCAN single point with electric field gradients, 2 runs (8 atoms, spin-polarised): 38 s (2,352 k-points) and 39 s (1,100 k-points) on 16 vCPUs (AMD EPYC)."]}}